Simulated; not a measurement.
{"formula": "SrNb3O7N", "space_group": "Cm", "property": "band gap under pressure", "method": {"name": "r²SCAN, from cells of slightly less and more volume with the shape and atoms relaxed, at 0 K", "program": "dft", "known_error": "In our tests of r²SCAN on nine mostly stiff crystals without moments, the gap's dE/d ln V was on average 1.0 eV from the measured one and its dE/dP 7 meV per GPa, though a soft crystal's error per GPa can be many times that."}, "notes": ["The remaining notes are on the crystal's structure and ground state.", "The gap in r²SCAN is typically 20 to 30% too narrow, by our tests."], "caution": "Some of these results are doubtful; see the notes after them.", "values": {"gap_slope_with_pressure_meV_per_GPa": -6.8, "gap_slope_with_log_volume_eV": 0.79, "least_direct_gap_slope_with_log_volume_eV": 0.31, "hydrostatic_bulk_modulus_GPa": 117}, "structure": {"cell": {"a": 20.502, "b": 3.795, "c": 8.864, "beta": 90.62}, "sites": [["Sr", "2a", 0, 0, 0], ["Sr", "2a", 0.0377, 0, 0.4945], ["Nb", "2a", 0.2525, 0, 0.9746], ["Nb", "2a", 0.3844, 0, 0.2905], ["Nb", "2a", 0.3932, 0, 0.6851], ["Nb", "2a", 0.6422, 0, 0.8094], ["Nb", "2a", 0.6436, 0, 0.1831], ["Nb", "2a", 0.7778, 0, 0.4981], ["O", "2a", 0.1708, 0, 0.16], ["O", "2a", 0.3107, 0, 0.4957], ["O", "2a", 0.3162, 0, 0.1519], ["O", "2a", 0.317, 0, 0.8349], ["O", "2a", 0.4443, 0, 0.5023], ["O", "2a", 0.4545, 0, 0.1692], ["O", "2a", 0.4561, 0, 0.8273], ["O", "2a", 0.5789, 0, 0.6641], ["O", "2a", 0.5818, 0, 0.3284], ["O", "2a", 0.7223, 0, 0.6509], ["O", "2a", 0.7247, 0, 0.3379], ["O", "2a", 0.7321, 0, 0.0078], ["O", "2a", 0.8698, 0, 0.6581], ["O", "2a", 0.8715, 0, 0.3429], ["N", "2a", 0.174, 0, 0.8381], ["N", "2a", 0.5917, 0, 0.9992]], "relaxed_in": "r²SCAN", "starting_structure": "a calculated one from the Alexandria database"}, "ground_state": {"method": "r²SCAN", "program": "dft", "energy_above_hull_meV_per_atom": 104, "band_gap_eV": 1.98, "magnetic_order": "none"}, "notes_on_the_results": {"notes": ["With 2% less and more volume (steps of 0.02 in ln V), and the shape and atoms relaxed, the pressure changes by +2.47 and −2.21 GPa, which is a bulk modulus of 117 GPa. Each 1% of volume changes a by 0.46%, b by 0.13% and c by 0.41%, and the angles too.", "The r²SCAN gap changes by −15 meV when squeezed and by +17 meV when stretched, so dE/d ln V is 0.79 eV and dE/dP is −6.8 meV per GPa.", "The least direct gap changes by −4 meV when squeezed and by +8 meV when stretched, so its dE/d ln V is 0.31 eV and its dE/dP is −2.6 meV per GPa. The two sides differ, so that slope is rough.", "A slope of under 1 eV in the volume is within the method's error, so even its sign is unsure."]}, "run_times": {"this_property": ["r²SCAN relaxation in a fixed cell, 7 runs (24 atoms, 120 k-points): from 22 s (4 steps) to 3.0 min (7 steps) on 16 vCPUs, summing to 8.8 min.", "r²SCAN single point with band energies, 3 runs (24 atoms, 36 k-points): from 8 s to 47 s (both of those: bands at 40 k-points) on 16 vCPUs, summing to 77 s.", "Together these used 2.7 vCPU-hours."]}}